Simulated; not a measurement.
{"formula": "C7H16AgB11N4", "space_group": "P-1", "property": "electric field gradients and quadrupole couplings", "method": {"name": "r²SCAN+rVV10", "program": "dft", "known_error": "In our tests on 74 crystals, 83 quadrupole couplings of various elements lay typically 10% from the measured ones, and within 25% four times in five, though small ones can be far off."}, "notes": ["The gradients are for atoms at rest. Vzz is the tensor's principal value of largest size. A coupling is the size of eQVzz/h, for the isotope's tabulated quadrupole moment Q (Stone, IAEA, INDC(NDS)-0833, 2021). A site's number counts its element's sites in the structure's order.", "Our tests had no ²H, and no ¹⁴N in a molecule. Where water or a CH₃, NH₃ or NH₄ group turns, a measured coupling is an average, and can be far smaller.", "The remaining notes are on the crystal's structure and ground state.", "In a crystal of molecules, the gap in r²SCAN+rVV10 was typically 35 to 45% narrower than by G₀W₀ in our tests."], "caution": "Some of these results are doubtful; see the notes after them.", "values": {"sites": {"Ag": {"Vzz_1e21_V_per_m2": -12.5, "asymmetry": 0.5}, "B1": {"Vzz_1e21_V_per_m2": -0.92, "asymmetry": 0.09, "Vzz_axis": "towards a neighbouring H", "isotope": "11B", "quadrupole_coupling_size_MHz": 0.907, "highest_NQR_line_MHz": 0.454}, "B2": {"Vzz_1e21_V_per_m2": -1.14, "asymmetry": 0.04, "Vzz_axis": "towards a neighbouring H", "isotope": "11B", "quadrupole_coupling_size_MHz": 1.12, "highest_NQR_line_MHz": 0.562}, "B3": {"Vzz_1e21_V_per_m2": -0.58, "asymmetry": 0.04, "Vzz_axis": "towards a neighbouring H", "isotope": "11B", "quadrupole_coupling_size_MHz": 0.573, "highest_NQR_line_MHz": 0.287}, "B4": {"Vzz_1e21_V_per_m2": -0.91, "asymmetry": 0.1, "Vzz_axis": "towards a neighbouring H", "isotope": "11B", "quadrupole_coupling_size_MHz": 0.889, "highest_NQR_line_MHz": 0.445}, "B5": {"Vzz_1e21_V_per_m2": -1.09, "asymmetry": 0.12, "Vzz_axis": "towards a neighbouring H", "isotope": "11B", "quadrupole_coupling_size_MHz": 1.07, "highest_NQR_line_MHz": 0.537}, "B6": {"Vzz_1e21_V_per_m2": -0.86, "asymmetry": 0.09, "Vzz_axis": "towards a neighbouring H", "isotope": "11B", "quadrupole_coupling_size_MHz": 0.848, "highest_NQR_line_MHz": 0.424}, "B7": {"Vzz_1e21_V_per_m2": -1.26, "asymmetry": 0.67, "Vzz_axis": "at 12° to the line to its nearest atom, an H", "isotope": "11B", "quadrupole_coupling_size_MHz": 1.24, "highest_NQR_line_MHz": 0.665}, "B8": {"Vzz_1e21_V_per_m2": -1.37, "asymmetry": 0.63, "Vzz_axis": "towards a neighbouring H", "isotope": "11B", "quadrupole_coupling_size_MHz": 1.34, "highest_NQR_line_MHz": 0.713}, "B9": {"Vzz_1e21_V_per_m2": -1.16, "asymmetry": 0.75, "Vzz_axis": "at 13° to the line to its nearest atom, an H", "isotope": "11B", "quadrupole_coupling_size_MHz": 1.14, "highest_NQR_line_MHz": 0.619}, "B10": {"Vzz_1e21_V_per_m2": -1.32, "asymmetry": 0.58, "Vzz_axis": "towards a neighbouring H", "isotope": "11B", "quadrupole_coupling_size_MHz": 1.3, "highest_NQR_line_MHz": 0.685}, "B11": {"Vzz_1e21_V_per_m2": -1.31, "asymmetry": 0.64, "Vzz_axis": "at 12° to the line to its nearest atom, an H", "isotope": "11B", "quadrupole_coupling_size_MHz": 1.29, "highest_NQR_line_MHz": 0.688}, "C1": {"Vzz_1e21_V_per_m2": 2.39, "asymmetry": 0.99}, "C2": {"Vzz_1e21_V_per_m2": -3.38, "asymmetry": 0.05}, "C3": {"Vzz_1e21_V_per_m2": -3.38, "asymmetry": 0.09}, "C4": {"Vzz_1e21_V_per_m2": 2.39, "asymmetry": 0.98}, "C5": {"Vzz_1e21_V_per_m2": -3.1, "asymmetry": 0.07}, "C6": {"Vzz_1e21_V_per_m2": -1.25, "asymmetry": 0.03}, "C7": {"Vzz_1e21_V_per_m2": -3.23, "asymmetry": 0.04}, "N1": {"Vzz_1e21_V_per_m2": -7.23, "asymmetry": 0.13, "isotope": "14N", "quadrupole_coupling_size_MHz": 3.57, "highest_NQR_line_MHz": 2.8}, "N2": {"Vzz_1e21_V_per_m2": -5.79, "asymmetry": 0.11, "isotope": "14N", "quadrupole_coupling_size_MHz": 2.86, "highest_NQR_line_MHz": 2.22}, "N3": {"Vzz_1e21_V_per_m2": -6.06, "asymmetry": 0.09, "isotope": "14N", "quadrupole_coupling_size_MHz": 3.0, "highest_NQR_line_MHz": 2.32}, "N4": {"Vzz_1e21_V_per_m2": -8.38, "asymmetry": 0.12, "isotope": "14N", "quadrupole_coupling_size_MHz": 4.14, "highest_NQR_line_MHz": 3.23}, "H1": {"Vzz_1e21_V_per_m2": 1.92, "asymmetry": 0.12, "isotope": "2H", "quadrupole_coupling_size_MHz": 0.133, "highest_NQR_line_MHz": 0.104}, "H2": {"Vzz_1e21_V_per_m2": 2.03, "asymmetry": 0.03, "isotope": "2H", "quadrupole_coupling_size_MHz": 0.141, "highest_NQR_line_MHz": 0.107}, "H3": {"Vzz_1e21_V_per_m2": 2.01, "asymmetry": 0.01, "isotope": "2H", "quadrupole_coupling_size_MHz": 0.139, "highest_NQR_line_MHz": 0.104}, "H4": {"Vzz_1e21_V_per_m2": 2.02, "asymmetry": 0.03, "isotope": "2H", "quadrupole_coupling_size_MHz": 0.139, "highest_NQR_line_MHz": 0.105}, "H5": {"Vzz_1e21_V_per_m2": 2.0, "asymmetry": 0.01, "isotope": "2H", "quadrupole_coupling_size_MHz": 0.138, "highest_NQR_line_MHz": 0.104}, "H6": {"Vzz_1e21_V_per_m2": 2.56, "asymmetry": 0.06, "isotope": "2H", "quadrupole_coupling_size_MHz": 0.177, "highest_NQR_line_MHz": 0.135}, "H7": {"Vzz_1e21_V_per_m2": 2.54, "asymmetry": 0.05, "isotope": "2H", "quadrupole_coupling_size_MHz": 0.176, "highest_NQR_line_MHz": 0.134}, "H8": {"Vzz_1e21_V_per_m2": 1.97, "asymmetry": 0.02, "isotope": "2H", "quadrupole_coupling_size_MHz": 0.136, "highest_NQR_line_MHz": 0.103}, "H9": {"Vzz_1e21_V_per_m2": 2.04, "asymmetry": 0.01, "isotope": "2H", "quadrupole_coupling_size_MHz": 0.141, "highest_NQR_line_MHz": 0.106}, "H10": {"Vzz_1e21_V_per_m2": 2.53, "asymmetry": 0.05, "isotope": "2H", "quadrupole_coupling_size_MHz": 0.175, "highest_NQR_line_MHz": 0.133}, "H11": {"Vzz_1e21_V_per_m2": 2.02, "asymmetry": 0.02, "isotope": "2H", "quadrupole_coupling_size_MHz": 0.14, "highest_NQR_line_MHz": 0.105}, "H12": {"Vzz_1e21_V_per_m2": 2.02, "asymmetry": 0.03, "isotope": "2H", "quadrupole_coupling_size_MHz": 0.14, "highest_NQR_line_MHz": 0.106}, "H13": {"Vzz_1e21_V_per_m2": 2.57, "asymmetry": 0.05, "isotope": "2H", "quadrupole_coupling_size_MHz": 0.177, "highest_NQR_line_MHz": 0.135}, "H14": {"Vzz_1e21_V_per_m2": 2.01, "asymmetry": 0.05, "isotope": "2H", "quadrupole_coupling_size_MHz": 0.139, "highest_NQR_line_MHz": 0.106}, "H15": {"Vzz_1e21_V_per_m2": 2.04, "asymmetry": 0.02, "isotope": "2H", "quadrupole_coupling_size_MHz": 0.141, "highest_NQR_line_MHz": 0.106}, "H16": {"Vzz_1e21_V_per_m2": 2.87, "asymmetry": 0.0, "isotope": "2H", "quadrupole_coupling_size_MHz": 0.199, "highest_NQR_line_MHz": 0.149}}}, "structure": {"cell": {"a": 9.62, "b": 9.866, "c": 10.141, "alpha": 74.55, "beta": 64.91, "gamma": 62.69}, "sites": [["Ag", "2i", 0.2176, 0.3402, 0.2881], ["B", "2i", 0.007, 0.2018, 0.1704], ["B", "2i", 0.0489, 0.8129, 0.6359], ["B", "2i", 0.0817, 0.6315, 0.7383], ["B", "2i", 0.0939, 0.9216, 0.7151], ["B", "2i", 0.1448, 0.6274, 0.8813], ["B", "2i", 0.1533, 0.808, 0.8662], ["B", "2i", 0.2359, 0.6521, 0.5693], ["B", "2i", 0.2437, 0.8311, 0.5549], ["B", "2i", 0.2947, 0.5382, 0.7198], ["B", "2i", 0.3077, 0.8279, 0.6963], ["B", "2i", 0.3388, 0.6465, 0.7987], ["C", "2i", 0.1858, 0.207, 0.783], ["C", "2i", 0.2037, 0.2467, 0.6296], ["C", "2i", 0.2459, 0.6873, 0.1966], ["C", "2i", 0.3327, 0.7874, 0.1605], ["C", "2i", 0.3467, 0.124, 0.8025], ["C", "2i", 0.3778, 0.6674, 0.6159], ["C", "2i", 0.485, 0.7446, 0.0335], ["N", "2i", 0.1761, 0.608, 0.2301], ["N", "2i", 0.2156, 0.2788, 0.5089], ["N", "2i", 0.3962, 0.2866, 0.0685], ["N", "2i", 0.4732, 0.0586, 0.8194], ["H", "2i", -0.0075, 0.4454, 0.2472], ["H", "2i", 0.0254, 0.0577, 0.7099], ["H", "2i", 0.0512, 0.1292, 0.4232], ["H", "2i", 0.1139, 0.5519, 0.9943], ["H", "2i", 0.1267, 0.8649, 0.9695], ["H", "2i", 0.1119, 0.1367, 0.8325], ["H", "2i", 0.1153, 0.3118, 0.8399], ["H", "2i", 0.1503, 0.154, 0.092], ["H", "2i", 0.2808, 0.593, 0.4625], ["H", "2i", 0.2502, 0.9066, 0.1406], ["H", "2i", 0.2954, 0.893, 0.4388], ["H", "2i", 0.3792, 0.4049, 0.7108], ["H", "2i", 0.3622, 0.784, 0.2549], ["H", "2i", 0.4014, 0.8861, 0.6715], ["H", "2i", 0.4526, 0.5849, 0.8416], ["H", "2i", 0.5071, 0.6233, 0.5446]], "relaxed_in": "r²SCAN+rVV10", "starting_structure": "a measured one from the Crystallography Open Database"}, "ground_state": {"method": "r²SCAN+rVV10", "program": "dft", "energy_above_hull_meV_per_atom": 442, "magnetic_order": "none"}, "notes_on_the_results": {"notes": ["By Löwdin's projections, B10's p orbital along the axis of Vzz holds 0.97 electrons, and the two across it 0.69 each on average; B11's p orbital along the axis of Vzz holds 0.97 electrons, and the two across it 0.69 each on average; B8's p orbital along the axis of Vzz holds 0.98 electrons, and the two across it 0.68 each on average. These counts move charge from anions to cations, so they compare only between sites with like neighbours, and to about 0.03 electron. In our tests such counts followed large changes of a gradient, but not always those of about 10%.", "Where the asymmetry is near 1, Vzz's sign and axis say little.", "The remaining notes are on the crystal's structure and ground state.", "Its volume ends 6% smaller than in the measured structure from which it began. The calculation leaves out thermal and zero-point expansion."]}, "run_times": {"this_property": ["r²SCAN+rVV10 single point with electric field gradients (78 atoms, 4×4×4 k-mesh): 81 s on 16 vCPUs (Intel Xeon).", "r²SCAN+rVV10 single point (78 atoms, 4×4×4 k-mesh): 43 s on 16 vCPUs (AMD EPYC).", "Together these used 33 vCPU-minutes."]}}